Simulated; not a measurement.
{"material": "Sm on ZnO(10-10)", "family": "contacts to zinc oxide and gallium oxide", "design": {"semiconductor": "ZnO", "face": "(10-10)", "contact": "Sm"}, "name": "Sm on ZnO(10-10)", "semiconductor": "ZnO", "semiconductor_face": "(10-10)", "contact": "Sm", "contact_structure": "double hcp", "contact_space_group": "P6_3/mmc", "spin": "none, so any magnetic order is left out", "terminating_element": null, "segregated_element": null, "method": "Periodic cells of alternating semiconductor and contact, each with two interfaces and its own orientation of the contact, which takes the strain. The learned potential PET-MAD chose each cell's endings and arrangement. Our DFT code then relaxed all but the semiconductor's middle in r²SCAN (PAW, 480 eV). A barrier joins r²SCAN's Fermi level to the bulk's HSE06 band edges through the electrostatic potential in that middle, with spin–orbit coupling in the valence edge. It and the interface energy are means of the cell's two interfaces. The interface energy is against the bulk semiconductor and the strained contact, whose strain energy is the learned potential's, at the chemical potentials given, which are in the middle of any range that is left free, and against the pure element for any added atoms. That with no reservoir has each cell at the potentials that favour it least, of those that the two crystals allow. A relaxation has settled once its forces are under 0.12 eV/Å and the next step promises under 0.03 eV, or once they are under 0.35 eV/Å and two steps have gained under 0.03 eV.", "check_against_measurements": {"summary": "This method failed its comparison with measurements on such contacts. Against published electron barriers of 28 contacts on ZnO and β-Ga₂O₃, it was 0.57 eV off (root mean square), and 0.28 eV too low on average. The difference between two contacts was 0.75 eV off, which is worse than the 0.25 eV of predicting none, as it makes barriers vary with the metal far more than measured ones do. Compounds and interface energies are unchecked. That comparison came before the search was made to favour stoichiometric faces, and a rerun of most of its cases was still worse than predicting none. The calculated gaps of ZnO and β-Ga₂O₃ are only 2.50 and 4.19 eV, against a measured 3.35 (as quoted in Allen's thesis, University of Canterbury, 2008) and 4.88 (as quoted by Mock et al., Physical Review B 96, 245205, 2017), so hole barriers are probably too low. So these values are this method's, and aren't known to be a real contact's.", "properties": {}}, "known_limit": "Where our DFT code holds a lanthanide's 4f shell in the core, it uses pslibrary's PAW files with an added f projector. That projector was set by agreement with VASP, so a repeat in VASP isn't wholly independent.", "notes": ["the 4f electrons of Sm are held in the core, as for a trivalent atom", "every interface is clean and at 0 K; the search lets the outer 3 to 4 Å of each crystal mix, which for a reactive metal can take up most or all of the contact, as that may be only 11 Å thick", "the search is short and can miss the lowest arrangement, and the barriers have no image lowering or band bending", "the k-mesh is shifted to leave out the zone's centre, so states at a band's very edge aren't sampled; a negative barrier means that the Fermi level lies in the band, and its size is rough", "VASP supplied the band edges' small steps from the k-mesh to the true extrema, and the spin–orbit shift", "the learned potential was given Y in place of Sm", "in choosing the cells, any more or less O than a stoichiometric face has was priced at whichever end of the semiconductor's range of chemical potentials favours it least"], "caution": "Some of these results are doubtful; see the notes after them.", "electron_barrier_eV": -0.38, "hole_barrier_eV": 2.88, "hse06_band_gap_eV": 2.5, "interface_energy_J_per_m2": -9.42, "interface_energy_with_no_reservoir_J_per_m2": -6.71, "values_are": "means over the cells", "cells_without_a_result": 0, "barrier_standard_error_eV": 0.79, "barrier_standard_error_is": "from the difference between a cell's two interfaces", "chemical_potentials_against_the_elements_eV": {"Zn": -1.64, "O": -1.64, "Sm": 0.0}, "cells": [{"contact_face": "(0001)", "contact_strains_percent": [2.4, -4.6], "area_angstrom2": 33.8, "formula": "O36Sm24Zn29", "electron_barrier_eV": -0.38, "hole_barrier_eV": 2.88, "interface_energy_J_per_m2": -9.42, "rough_electron_barriers_at_the_semiconductors_upper_and_lower_faces_from_the_field_in_its_middle_eV": [-1.17, 0.41], "k_mesh": [6, 6, 1], "largest_force_eV_per_angstrom": 0.197, "relaxation_settled": false, "thickest_mixed_layer_angstrom": 8.5, "contact_atoms": 24, "contact_atoms_over_3.6_angstrom_from_the_semiconductors": 9, "structure_from_the_learned_potential": {"lattice_angstrom": [[3.239, 5.226, 0.0], [-3.239, 5.226, 0.0], [-1.538, 1.354, 44.486]], "species": ["Sm", "Sm", "O", "O", "Sm", "O", "Sm", "O", "Sm", "O", "O", "Sm", "Zn", "Zn", "Zn", "O", "O", "Zn", "O", "Zn", "O", "Zn", "Zn", "O", "Zn", "O", "Zn", "O", "Zn", "O", "Zn", "O", "Zn", "O", "Zn", "O", "Zn", "O", "Zn", "O", "Zn", "O", "Zn", "O", "Zn", "O", "Zn", "O", "Zn", "O", "Zn", "O", "Zn", "O", "Zn", "Zn", "O", "O", "Zn", "O", "O", "Zn", "Sm", "O", "Sm", "O", "Zn", "O", "Sm", "Sm", "Zn", "O", "O", "Sm", "Sm", "Zn", "O", "Sm", "Sm", "Sm", "Sm", "Sm", "Sm", "Sm", "Sm", "Sm", "Sm", "Sm", "Sm"], "cartesian_positions_angstrom": [[-0.098, 2.524, -14.934], [-0.271, 6.054, -14.598], [-0.71, 4.116, -13.536], [-2.482, 6.433, -13.393], [0.145, 9.489, -13.187], [0.452, 7.201, -12.902], [-0.706, 2.124, -11.731], [1.942, 5.121, -11.64], [-0.495, 5.756, -11.322], [-1.891, 4.076, -11.155], [-1.861, 7.491, -10.623], [-0.393, 8.99, -9.833], [1.322, 6.324, -9.204], [0.294, 1.899, -8.968], [-0.084, 5.147, -7.702], [-0.006, 8.552, -7.636], [0.074, 3.177, -7.474], [3.144, 5.312, -7.371], [-1.606, 5.815, -6.557], [1.588, 7.877, -6.569], [1.498, 5.896, -6.484], [-1.516, 7.817, -6.511], [1.607, 5.231, -4.638], [1.632, 3.245, -4.685], [-1.61, 5.226, -4.648], [-1.624, 3.25, -4.704], [0.0, 2.62, -3.74], [0.0, 0.64, -3.74], [0.0, 7.846, -3.74], [0.0, 5.866, -3.74], [0.0, 0.008, -1.87], [0.0, 8.479, -1.87], [0.0, 5.233, -1.87], [0.0, 3.253, -1.87], [1.619, 2.62, -0.935], [-1.619, 5.866, -0.935], [-1.619, 2.62, -0.935], [1.619, 5.866, -0.935], [-1.619, 5.233, 0.935], [-1.619, 3.253, 0.935], [1.619, 5.233, 0.935], [1.619, 3.253, 0.935], [0.0, 7.846, 1.87], [0.0, 5.866, 1.87], [0.0, 2.62, 1.87], [0.0, 0.64, 1.87], [0.0, 5.233, 3.74], [0.0, 3.253, 3.74], [0.0, 0.008, 3.74], [0.0, 8.479, 3.74], [-1.606, 2.656, 4.63], [1.611, 5.902, 4.6], [1.604, 2.611, 4.706], [-1.61, 5.85, 4.75], [1.607, 5.156, 6.315], [-1.694, 5.118, 6.558], [-1.598, 3.142, 6.549], [1.634, 3.206, 6.732], [0.065, 7.527, 7.248], [-0.095, 0.547, 7.456], [0.075, 5.571, 7.614], [-0.215, 2.607, 7.952], [2.186, 4.456, 8.976], [-0.104, 7.82, 9.315], [-0.725, 5.8, 9.716], [-2.704, 5.301, 10.262], [-1.61, 2.98, 10.384], [0.947, 4.905, 10.837], [2.6, 5.925, 11.934], [0.531, 3.633, 12.79], [0.79, 8.631, 12.922], [0.747, 1.546, 13.515], [1.125, 5.501, 13.698], [-0.551, 6.6, 14.539], [2.817, 5.513, 15.114], [-1.424, 3.461, 15.559], [2.232, 5.157, 17.174], [1.116, 3.379, 17.766], [1.122, 6.864, 18.032], [-2.173, 5.087, 18.129], [-0.036, 5.192, 20.994], [-0.041, 8.659, 21.05], [-0.013, 1.768, 20.988], [-1.126, 3.492, 23.956], [-1.166, 6.911, 23.93], [2.02, 5.227, 23.941], [0.105, 5.283, 27.092], [-0.091, 8.679, 26.671], [0.006, 1.703, 26.749]]}, "structure_relaxed_in_r2scan": {"lattice_angstrom": [[3.239, 5.226, 0.0], [-3.239, 5.226, 0.0], [-2.124, 1.56, 45.522]], "species": ["Sm", "Sm", "O", "O", "Sm", "O", "Sm", "O", "Sm", "O", "O", "Sm", "Zn", "Zn", "Zn", "O", "O", "Zn", "O", "Zn", "O", "Zn", "Zn", "O", "Zn", "O", "Zn", "O", "Zn", "O", "Zn", "O", "Zn", "O", "Zn", "O", "Zn", "O", "Zn", "O", "Zn", "O", "Zn", "O", "Zn", "O", "Zn", "O", "Zn", "O", "Zn", "O", "Zn", "O", "Zn", "Zn", "O", "O", "Zn", "O", "O", "Zn", "Sm", "O", "Sm", "O", "Zn", "O", "Sm", "Sm", "Zn", "O", "O", "Sm", "Sm", "Zn", "O", "Sm", "Sm", "Sm", "Sm", "Sm", "Sm", "Sm", "Sm", "Sm", "Sm", "Sm", "Sm"], "cartesian_positions_angstrom": [[-0.351, 2.575, -15.226], [-0.482, 6.115, -14.994], [-0.881, 4.219, -13.702], [-2.624, 6.527, -13.611], [-0.084, 9.566, -13.38], [0.365, 7.27, -13.269], [-0.815, 2.269, -11.926], [1.734, 5.239, -11.729], [-0.622, 5.845, -11.643], [-2.11, 4.17, -11.348], [-1.999, 7.546, -10.726], [-0.494, 9.023, -9.865], [1.118, 6.404, -9.38], [0.104, 1.954, -9.055], [-0.028, 5.155, -7.68], [-0.028, 8.624, -7.579], [0.057, 3.171, -7.481], [3.15, 5.384, -7.36], [-1.579, 5.839, -6.562], [1.567, 7.902, -6.585], [1.494, 5.921, -6.456], [-1.533, 7.834, -6.537], [1.606, 5.228, -4.652], [1.628, 3.244, -4.677], [-1.606, 5.237, -4.682], [-1.623, 3.261, -4.688], [0.0, 2.62, -3.74], [0.0, 0.64, -3.74], [0.0, 7.846, -3.74], [0.0, 5.866, -3.74], [0.0, 0.008, -1.87], [0.0, 8.479, -1.87], [0.0, 5.233, -1.87], [0.0, 3.253, -1.87], [1.619, 2.62, -0.935], [-1.619, 5.866, -0.935], [-1.619, 2.62, -0.935], [1.619, 5.866, -0.935], [-1.619, 5.233, 0.935], [-1.619, 3.253, 0.935], [1.619, 5.233, 0.935], [1.619, 3.253, 0.935], [0.0, 7.846, 1.87], [0.0, 5.866, 1.87], [0.0, 2.62, 1.87], [0.0, 0.64, 1.87], [0.0, 5.233, 3.74], [0.0, 3.253, 3.74], [0.0, 0.008, 3.74], [0.0, 8.479, 3.74], [-1.616, 2.644, 4.636], [1.619, 5.892, 4.627], [1.608, 2.64, 4.757], [-1.617, 5.868, 4.734], [1.67, 5.233, 6.383], [-1.62, 5.098, 6.514], [-1.627, 3.122, 6.549], [1.614, 3.278, 6.689], [0.035, 7.779, 7.513], [0.011, 0.379, 7.65], [0.007, 5.751, 7.611], [-0.261, 2.569, 7.894], [1.545, 4.607, 9.137], [-0.483, 8.018, 9.514], [-1.566, 6.039, 9.495], [-3.406, 5.467, 10.63], [-3.004, 3.686, 11.425], [0.101, 5.264, 10.886], [1.695, 6.5, 12.048], [-0.429, 4.262, 13.079], [-0.175, 9.404, 13.872], [-0.219, 2.104, 13.732], [0.096, 6.283, 13.785], [-1.628, 7.168, 15.004], [1.654, 6.27, 15.481], [-2.19, 4.206, 16.035], [1.375, 5.957, 17.673], [0.12, 4.192, 18.243], [0.234, 7.662, 18.607], [-3.014, 5.909, 18.681], [-0.825, 5.861, 21.527], [-0.839, 9.327, 21.685], [-0.815, 2.446, 21.638], [-1.904, 4.18, 24.562], [-1.908, 7.515, 24.52], [1.209, 5.872, 24.577], [-0.498, 5.897, 27.953], [-0.866, 9.316, 27.301], [-0.757, 2.355, 27.278]]}}], "notes_on_the_results": {"notes": ["in cell 1 one or more of the contact's atoms have at least four O neighbours, as in their oxide, which the mixed layer's thickness can miss; the barrier is that of this reacted interface", "in cell 1 the two interfaces together hold much more O than the semiconductor's formula gives, as the search could add and remove atoms; a real contact with less O to draw on could have another barrier", "the relaxation of cell 1 stopped before it had settled, so those values aren't a fully relaxed interface's", "at electron barriers under 0.37 eV the Fermi level is inside r²SCAN's own conduction band, whose electrons may hold the barrier up", "in its cell the two crystals have mixed, so the interface isn't abrupt: the barrier there is that of the mixed layer found, and not of the contact's own crystal and face, and the interface energy includes the heat of that reaction, as far as this thin cell and short search let it go", "the search could add or remove atoms at the chemical potentials given, as if from a reservoir, and the interface energy includes what that gained; had the two crystals been their only source, with pure elements left over, the same cells would give −6.71 J/m², or less if those elements reacted in turn"]}, "run_times": ["structure search with the learned potential PET-MAD (89 atoms): 434 s on 16 vCPUs (AMD EPYC).", "r²SCAN relaxation in our DFT code (89 atoms): 279 s on 16 vCPUs (Intel Xeon).", "r²SCAN single point in our DFT code (89 atoms): 559 s on 16 vCPUs (AMD EPYC)."]}